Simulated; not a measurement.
{"property": "capture of carriers at a defect's level", "host": "wurtzite ZnO", "formula": "ZnO", "space_group": "P6_3mc", "defect": "Ag on a site of Zn next to Mg on a site of Zn", "symbol": "Ag_Zn–Mg_Zn", "level": "(+1/0)", "series": ["Capture at the levels of Ag_Zn–Mg_Zn in wurtzite ZnO", "Capture at the (+1/0) level of Ag_Zn in wurtzite ZnO, alone and with a neighbouring defect", "Capture at the (+1/0) level of Mg_Zn in wurtzite ZnO, alone and with a neighbouring defect"], "method": "Every value is calculated by DFT, and not measured, in our plane-wave PAW DFT code. Each is under its method's name: the screened hybrid HSE06; DD-r²SCAN, which is r²SCAN with a share of 1/ε∞ = 0.229 of unscreened exact exchange; the middle-range hybrid HISS; or plain r²SCAN, whose gap is too narrow. The cell has 140 sites, on r²SCAN's lattice, with one mean-value k-point and smooth cutoffs centred on 510 eV (HSE06 and HISS) and 540 eV (DD-r²SCAN and r²SCAN). Each charge's start came from a search of many sites, shapes and spins in r²SCAN and HSE06, on an earlier build. HSE06 relaxed those starts. To find two states that a downhill path joins, one charge's structure is then given the other charge and relaxed. Each method relaxed both states at those spins, and followed each along the line through the minima, with closed shells kept unpolarised. Lower electronic states were searched for at both minima's structures, and not at the other points. The points take a looser SCF tolerance than the default, which moved a test's energy by under 0.2 meV. Where the carrier leaves its orbital on the defect, the difference of the two curves is extended as a straight line. Levels have Kumagai and Oba's correction (Phys. Rev. B 89, 195205), and count from that method's own band edges. The ions beyond the cell are added, as a second vibration that a point charge displaces, to the relaxation energies, Huang–Rhys factors, light, barriers and cross-sections. Cross-sections follow Alkauskas, Yan and Van de Walle (Phys. Rev. B 90, 075202), on each method's anharmonic curves. All take HSE06's electron–phonon coupling with the bands within 26 meV of the edge, uncorrected for the cell's charge, and a point charge's Sommerfeld factor at HSE06's harmonic mean mass. That analysis is by our own code. There is no spin–orbit coupling, dispersion term, vibrational entropy or narrowing of the gap by vibrations.", "lab_check": {"result": "This kind missed most of the marks that were set before it was compared with measurements. Only its levels passed. The figures are HSE06's, mostly for Si, Ge and GaN, and no gate oxide or silicon nitride was checked.", "levels": "Passed in HSE06 and DD-r²SCAN, and missed in the other two. 55 of 57 were found, and missed by 0.13 eV on average (10% of the gap), and by up to 0.67. DD-r²SCAN's missed by 0.13, HISS's by 0.18 and r²SCAN's by 0.28. Differences within a host missed by 0.14 eV, which is 90% of their mean size, though those over 0.2 eV had the right sign in 93% of pairs. The only three in oxides (Ga₂O₃ and ZnO) were all about 0.4 eV too shallow (34 to 71% of their depth). HSE06's gaps of GaN and AlN are 8% too narrow, and the other hybrids' 5 to 16% too wide. Oxides' gaps may be further off.", "relaxation_energies": "Missed. 20 were too large by 0.17 eV on average (53% of the measured mean), as an offset and not a factor, and the other hybrids' were larger still. In GaN about 0.07 eV of that comes from how the measured ones are defined. Changes within a host were good to 28%, and those over 0.1 eV had the right sign in 96% of pairs. Ten phonon energies were 37% too low, largely as they leave out the ions beyond the cell.", "light": "Missed. All 16 energies were too low, by 0.45 eV on average (17%; DD-r²SCAN's missed by 12% and HISS's by 11%) and by up to 1.3 in ZnO, though changes over 0.2 eV within a host all had the right sign. Ten widths in GaN were within 11% on average, but their order was unreliable.", "cross_sections": "Missed badly. 30 of 44 got a value. The 16 that release under three times their relaxation energy were off by a median factor of 10, and by up to 10⁵. The other 14 were off by a median factor of about 6,000, and by up to 10¹⁰ or more, nearly all too low, as were all 7 at attractive centres.", "barriers": "Missed. The cross-sections' own had a value for only 11, which missed by 0.02 eV on average, or as much as their size. Of the 16 classical barriers on the curves, 8 were under 0.1 eV, and the rest were 0.12 to 2.3 eV. So a high barrier or a small cross-section here doesn't show that the real capture is slow."}, "known_error": "A random sample, of 69 levels of 25 defects, was repeated in HSE06 in a cell about twice as large, at one k-point. In gaps over 2 eV the levels moved by 0.3% of the gap on average, the relaxation energies by 1.5% of their mean and the barriers by 5% of theirs. In narrower gaps those were 1.3%, 7% and 27%, the last mostly in a few cases. Cross-sections typically moved under twofold, but at worst by over 10⁵ (in Ge). By the later, fuller set of those repeats, about one in nine distances between the minima, and one in seven Huang–Rhys factors, moved by 10% or more. Searching 26 crossings in all coordinates changed their barriers by about 20% of their mean, and lowered 5 by over 0.1 eV. In a small cell, VASP's HSE06 repeated 172 sums of the two relaxation energies to 0.3% of their mean in the wider gaps, and to 0.5% in the narrower. In one more it ended in another electronic state, and was 55% higher. A barrier that rests on an extended curve is rough. Searching 61 defects again, with three times the random moves, found a lower state at 7 of their 183 stable charges (4%).", "definitions": "Q is the mass-weighted distance along the straight line from the higher charge's minimum (x = 0) to the lower's (x = 1). A charge's relaxation energy is its energy at the other's structure above its own minimum. Its phonon energy is from the cell's curvature along Q about that minimum, and its Huang–Rhys factor counts the phonons in its relaxation. A barrier on the curves is the least classical energy at which the two states meet, with the carrier at its band's edge. Tunnelling or a crossing off the line can make a real activation energy far lower, and a repulsive centre's field adds to it. Marcus's is (released − λ)²/4λ, for the mean relaxation energy λ, where the two are within twofold. A capture is inverted if it releases more than the final charge's relaxation energy. Light's energies are vertical ones, between the level and that band's edge. They're given where they lie in the gap and both charges keep the carrier on the defect, and don't show that it glows. A width is at half height, for a Gaussian. It takes one vibration along the line for all those in the cell, and so is narrower than they would give wherever soft and stiff ones both take part. A cross-section is for direct capture by many phonons alone, into one final structure, and is the coefficient over √(3kT/m), with the density-of-states mass. It leaves out capture through excited or hydrogen-like states, other vibrations, Auger capture and light, so a real one can be far larger. The carrier is taken to be in its band, though many oxides trap holes by themselves. A host's atom between the sites, with an empty site beside it, has sometimes just swung aside by about 1 Å, with its bonds whole. A small v is a vacancy.", "notes_with_values_in_HSE06_unless_they_name_another_method": ["Some of these results are doubtful; see the notes after them."], "band_gap_eV": {"HSE06": 2.54, "DD-r²SCAN": 3.35, "HISS": 3.46, "r²SCAN": 1.26}, "level_above_valence_band_eV": {"HSE06": 0.28, "DD-r²SCAN": 0.65, "HISS": 0.48, "r²SCAN": -0.14}, "distance_between_the_minima_u½Å": {"HSE06": 2.0, "DD-r²SCAN": 2.5, "HISS": 2.54, "r²SCAN": 3.19}, "longest_move_of_an_atom_Å": {"HSE06": 0.12, "DD-r²SCAN": 0.17, "HISS": 0.17, "r²SCAN": 0.26}, "part_of_each_relaxation_energy_from_ions_beyond_the_cell_eV": 0.21, "states": [{"charge": 1, "net_spin_μB": 2, "structure_in_HSE06": "One Ag lies on a 4-fold site of Zn, with 4 O at 2.08 to 2.13 Å. One Mg lies on a 4-fold site of Zn, with 4 O at 1.93 to 1.96 Å. Those two atoms are 3.35 Å apart.", "relaxation_is_a_rough_one_from_an_extended_curve_in": "r²SCAN", "relaxation_energy_eV": {"HSE06": 0.51, "DD-r²SCAN": 0.56, "HISS": 0.63, "r²SCAN": 0.27}, "phonon_energy_meV": {"HSE06": 27, "DD-r²SCAN": 22, "HISS": 24, "r²SCAN": 8}, "Huang_Rhys_factor": {"HSE06": 14.0, "DD-r²SCAN": 19.0, "HISS": 21.0, "r²SCAN": 10.0}}, {"charge": 0, "net_spin_μB": 1, "structure_in_HSE06": "One Ag lies 0.30 Å from a 4-fold site of Zn, with 4 O at 2.09 to 2.31 Å. One Mg lies on a 4-fold site of Zn, with 4 O at 1.92 to 1.96 Å. Those two atoms are 3.36 Å apart.", "relaxation_energy_eV": {"HSE06": 0.6, "DD-r²SCAN": 0.65, "HISS": 0.72, "r²SCAN": 0.29}, "phonon_energy_meV": {"HSE06": 28, "DD-r²SCAN": 25, "HISS": 27, "r²SCAN": 10}, "Huang_Rhys_factor": {"HSE06": 17.0, "DD-r²SCAN": 21.0, "HISS": 22.0, "r²SCAN": 12.0}}], "electron_capture": {"reaction": "Ag_Zn–Mg_Zn(+1) + e⁻ → Ag_Zn–Mg_Zn(0)", "centre": "attractive", "energy_released_eV": {"HSE06": 2.27, "DD-r²SCAN": 2.7, "HISS": 2.98, "r²SCAN": 1.4}, "barrier_rests_on_an_extended_curve_in": "HSE06, DD-r²SCAN and HISS", "Marcus's_barrier_eV": {"HSE06": 1.32, "DD-r²SCAN": 1.81, "HISS": 1.96, "r²SCAN": 1.12}, "emitted_light_eV": {"HSE06": 1.67, "DD-r²SCAN": 2.05, "HISS": 2.25, "r²SCAN": 1.1}, "its_width_at_0_K_eV": {"HSE06": 0.39, "DD-r²SCAN": 0.36, "HISS": 0.38, "r²SCAN": 0.29}, "absorbed_light_that_frees_the_carrier_eV": {"DD-r²SCAN": 3.27}, "doubts_on_the_cross_section": "In HSE06 the capture releases over three times its relaxation energy, where one vibration gives far too little, and other routes usually take over. An attractive centre often captures much faster through its hydrogen-like states.", "direct_multiphonon_cross_section_at_300_K_cm²": {"HSE06": "under 1e-24", "r²SCAN": 3.5e-22}, "in_HSE06": {"coupling_eV_per_u½Å": 0.0094, "coupling_taken_at": "Ag_Zn–Mg_Zn(0)", "Sommerfeld_factor_at_300_K": 8.9}}, "hole_capture": {"reaction": "Ag_Zn–Mg_Zn(0) + h⁺ → Ag_Zn–Mg_Zn(+1)", "centre": "neutral", "energy_released_eV": {"HSE06": 0.28, "DD-r²SCAN": 0.65, "HISS": 0.48, "r²SCAN": -0.14}, "barrier_rests_on_an_extended_curve_in": "DD-r²SCAN", "barrier_on_the_curves_eV": {"HSE06": 0.03, "DD-r²SCAN": 0.0, "HISS": 0.01}, "Marcus's_barrier_eV": {"HSE06": 0.04, "DD-r²SCAN": 0.0, "HISS": 0.01, "r²SCAN": 0.16}, "emitted_light_eV": {"DD-r²SCAN": 0.08}, "absorbed_light_that_frees_the_carrier_eV": {"HSE06": 0.88, "DD-r²SCAN": 1.3, "HISS": 1.21, "r²SCAN": 0.16}, "direct_multiphonon_cross_section_at_300_K_cm²": {"HSE06": 4.2e-15, "r²SCAN": 4.2e-17}, "in_HSE06": {"coupling_eV_per_u½Å": 0.03, "coupling_taken_at": "Ag_Zn–Mg_Zn(+1)", "Sommerfeld_factor_at_300_K": 1.0, "coefficient_at_300_K_cm³_per_s": 3.7e-08, "cross_section_cm²": {"150 K": 5.3e-15, "450 K": 3.6e-15}, "its_activation_energy_near_300_K_eV": -0.01}}, "agreement_between_methods": {"the_level_lies": {"in the gap's lower half": "HSE06, DD-r²SCAN and HISS", "outside the gap": "r²SCAN"}, "the_lower_barrier_on_the_curves_is": {"the hole's": "HSE06, DD-r²SCAN, HISS and r²SCAN"}, "the_electron's_capture_is": {"inverted": "HSE06, DD-r²SCAN, HISS and r²SCAN"}, "the_hole's_capture_is": {"not inverted": "HSE06, HISS and r²SCAN", "inverted": "DD-r²SCAN"}, "range_of_λ_among_the_hybrids_as_percent_of_its_mean": 20}, "atoms_in_HSE06": {"orbital_that_takes_the_carrier": "By Löwdin's projections at x = 0.5 and one k-point, which can make like atoms differ, it has 35% on O7 (mostly p), 24% on Ag1 (mostly d) and 17% on O6 (mostly p), and 3% on the half of the atoms that is furthest from the defect.", "bonds_and_near_distances_that_change_most_Å_from_+1_to_0": ["O7–Ag1 2.127 → 2.308", "O6–O7 3.27 → 3.41", "O5–O7 3.42 → 3.52", "Zn2–O7 2.031 → 1.936", "Zn3–O7 2.017 → 1.935", "Zn4–O7 2.009 → 1.933", "O6–Ag1 2.126 → 2.194", "Zn1–O6 2.027 → 1.965"], "columns": "atom | place at x = 0, in Å from the defect's middle | move to x = 1, in Å | moments at x = 0 and 1, in μB | Bader charges likewise", "nearest_atoms": ["Ag1 | -0.77 1.49 -0.07 | 0.10 0.07 -0.01 | 0.61 0.45 | 1.02 0.91", "Mg1 | 0.77 -1.49 0.07 | -0.02 0.00 0.01 | 0.00 0.00 | 1.73 1.73", "O1 | 0.89 0.32 -0.60 | 0.04 -0.03 0.00 | 0.16 0.13 | -1.29 -1.30", "O2 | 2.38 -2.36 -0.57 | -0.01 -0.01 0.00 | 0.00 0.00 | -1.40 -1.40", "O3 | -0.88 -2.32 -0.57 | -0.01 -0.01 0.00 | 0.00 0.00 | -1.40 -1.40", "O4 | 0.73 -1.40 2.02 | 0.00 0.00 0.01 | 0.00 0.00 | -1.40 -1.40", "O5 | -0.97 3.50 -0.60 | 0.00 0.06 0.00 | 0.20 0.15 | -1.17 -1.20", "O6 | -0.88 1.43 2.06 | 0.04 0.02 0.05 | 0.39 0.16 | -1.06 -1.20", "O7 | -2.56 0.47 -0.58 | -0.04 -0.04 -0.05 | 0.39 0.03 | -1.06 -1.28", "Zn1 | 0.78 0.44 2.67 | -0.02 0.02 0.00 | 0.01 0.00 | 1.31 1.31", "Zn2 | -2.52 0.49 -2.62 | -0.01 -0.01 0.05 | 0.01 0.00 | 1.31 1.30", "Zn3 | -2.50 -1.44 0.06 | -0.01 0.06 -0.03 | 0.01 0.00 | 1.31 1.30", "Zn4 | -4.17 1.47 0.07 | 0.06 -0.04 -0.03 | 0.01 0.00 | 1.32 1.31", "Zn5 | -2.54 0.47 2.66 | 0.06 0.03 -0.04 | 0.01 0.01 | 1.32 1.31"]}, "curves_in_HSE06": {"columns": "x | Q in u½Å | the cell's energy in eV above its own minimum, of Ag_Zn–Mg_Zn(+1) | of Ag_Zn–Mg_Zn(0). Brackets mark a point that the curve leaves out, as one charge's electrons are changing their state there or before it, and a dash one that wasn't obtained.", "points": ["-2.38 | -4.76 | 2.656 | –", "-1.84 | -3.68 | 1.440 | –", "-1.27 | -2.54 | 0.630 | –", "-0.66 | -1.31 | 0.156 | (0.944)", "0.00 | 0.00 | 0.000 | 0.393", "0.25 | 0.50 | 0.021 | 0.220", "0.50 | 1.00 | 0.080 | 0.097", "0.75 | 1.50 | 0.176 | 0.024", "1.00 | 2.00 | 0.301 | 0.000", "1.60 | 3.20 | (0.587) | 0.140", "2.24 | 4.48 | – | 0.604", "2.88 | 5.76 | – | 1.409", "3.53 | 7.07 | – | 2.612"]}, "host_crystal": {"primitive_cell_Å": ["3.2354 0.0000 0.0000", "-1.6177 2.8020 0.0000", "0.0000 0.0000 5.2115"], "supercell_matrix": [[2, 4, -1], [1, -3, -1], [-4, -3, -1]], "nearest_image_Å": 12.4, "means_over_directions_in_r²SCAN": {"optical_permittivity": 4.36, "static_permittivity": 9.08, "mean_longitudinal_optical_phonon_meV": 70}, "masses_of_one_band_and_valley_in_HSE06": {"electron": {"density_of_states": 0.25, "harmonic_mean": 0.25}, "hole": {"density_of_states": 1.7, "harmonic_mean": 0.7}}}, "notes_on_the_results": {"notes_with_values_in_HSE06_unless_they_name_another_method": ["In DD-r²SCAN and HISS an atom ended over 0.25 Å from its start, so the values are for another structure than HSE06's.", "In r²SCAN the level lies outside the gap, so one of the two charges would give up its carrier to a band."]}, "run_times": ["HSE06 relaxation and search for lower electronic states in our DFT code, 3 runs (140 atoms): 33 to 35 s each on one H100.", "HSE06 in our DFT code: both charges' relaxations, the points of both curves, and the searches for lower electronic states (140 atoms): 200 s on one H100.", "HSE06 relaxation of the perfect supercell, and band edges in the primitive cell, in our DFT code (140 atoms): 13 s on one H200.", "HSE06 electron–phonon couplings with the band edges in our DFT code (140 atoms): 147 s on one H100.", "DD-r²SCAN in our DFT code: both charges' relaxations, the points of both curves, and the searches for lower electronic states (140 atoms): 312 s on one H100.", "DD-r²SCAN relaxation of the perfect supercell, and band edges in the primitive cell, in our DFT code (140 atoms): 17 s on one H200.", "HISS in our DFT code: both charges' relaxations, the points of both curves, and the searches for lower electronic states (140 atoms): 323 s on one H100.", "HISS relaxation of the perfect supercell, and band edges in the primitive cell, in our DFT code (140 atoms): 26 s on one H200.", "r²SCAN in our DFT code: both charges' relaxations, the points of both curves, and the searches for lower electronic states (140 atoms): 1,146 s on 32 vCPUs (AMD EPYC 9755).", "r²SCAN relaxation of the perfect supercell, and band edges in the primitive cell, in our DFT code (140 atoms): 12 s on 32 vCPUs (AMD EPYC)."]}